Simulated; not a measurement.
{"formula": "ZrAlSi", "space_group": "Cmcm", "property": "electric field gradients and quadrupole couplings", "method": {"name": "r²SCAN", "program": "dft", "known_error": "In our tests on 74 crystals, 83 quadrupole couplings of various elements lay typically 10% from the measured ones, and within 25% four times in five, though small ones can be far off."}, "notes": ["The gradients are for atoms at rest. Vzz is the tensor's principal value of largest size. A coupling is the size of eQVzz/h, for the isotope's tabulated quadrupole moment Q (Stone, IAEA, INDC(NDS)-0833, 2021)."], "caution": "Some of these results are doubtful; see the notes after them.", "values": {"sites": {"Zr": {"Vzz_1e21_V_per_m2": 2.65, "asymmetry": 0.3, "isotope": "91Zr", "quadrupole_coupling_size_MHz": 11.3, "highest_NQR_line_MHz": 3.32}, "Al": {"Vzz_1e21_V_per_m2": -1.4, "asymmetry": 0.02, "Vzz_axis": "at 80° to its shortest bond (to Si)", "isotope": "27Al", "quadrupole_coupling_size_MHz": 4.98, "highest_NQR_line_MHz": 1.49}, "Si": {"Vzz_1e21_V_per_m2": -1.89, "asymmetry": 0.08}}}, "structure": {"cell": {"a": 3.946, "b": 9.421, "c": 5.452}, "sites": [["Zr", "4c", 0, 0.2993, 0.25], ["Al", "4a", 0, 0, 0], ["Si", "4c", 0, 0.6019, 0.25]], "relaxed_in": "r²SCAN", "starting_structure": "a calculated one from the Alexandria database"}, "ground_state": {"method": "r²SCAN", "program": "dft", "energy_above_hull_meV_per_atom": 56, "magnetic_order": "none"}, "notes_on_the_results": {"notes": ["Among the atoms of Al, Vzz lies along 2 different directions.", "By Löwdin's projections, Al's p orbital along the axis of Vzz holds 0.88 electrons, and the two across it 0.67 each on average. These counts move charge from anions to cations, so they compare only between sites with like neighbours, and to about 0.03 electron. In our tests such counts followed large changes of a gradient, but not always those of about 10%.", "At Zr and Si, a coarser mesh of k-points may change the gradient by up to a quarter, or by 0.04 × 10²¹ V/m² where it is small."]}, "run_times": {"this_property": ["r²SCAN single point with electric field gradients (6 atoms, 3,960 k-points): 9 s on 16 vCPUs (AMD EPYC).", "r²SCAN single point with electric field gradients (6 atoms, 1,764 k-points): 13 s on 4 vCPUs (AMD EPYC).", "r²SCAN single point (6 atoms, 960 k-points): 13 s on 4 vCPUs (AMD EPYC).", "Together these used 4.1 vCPU-minutes."]}}